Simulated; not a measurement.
{"property": "migration barrier of a dopant or an impurity", "host": "GeO2", "host_structure": "rutile", "guest": "V", "defect": "interstitial V", "charge": 2, "unpaired_electrons": 3, "choice_of_charge": "A rough first look in r²SCAN tried the charges +5, +4, +3 and +2. This one was taken as the lowest of those over part of the gap. It needn't be the stable one at a given Fermi level.", "definition": "The highest point of the lowest path that was found on which the guest can travel without end in at least one direction, counted from the defect's lowest form (a form is a relaxed local minimum), at a fixed charge and spin. As for diffusion in equilibrium, the path needn't pass through that form, though a guest that starts there has to get out of it first. The guest may take a host atom's site while that atom stays beside it (within 3.3 Å for the lowest form, unless the path has a lower one, and about 4.7 Å on the way, or 0.3 Å more in the larger cell). It leaves out the energy to form the defect, and any trapping at others.", "method": "Plane-wave PAW DFT in our DFT code, on the host's r²SCAN lattice, with the supercell fixed and all atoms free. Forms were relaxed from many starts and joined by climbing-image elastic bands, in r²SCAN at 420 eV, in 96 sites with one mean-value k-point. The search then went on from its low forms and hops in 288 sites with one mean-value k-point. In all it took 182 relaxations and 163 bands in r²SCAN. r²SCAN's barrier is from single points on the deciding structures, at 520 eV with 2×2×2 k-points. HSE06's adds to each of those the change from r²SCAN to HSE06 in the 96-site cell, where both relaxed the forms and the bands. HSE06 had no search of its own. The number of unpaired electrons was held, and a path on which it changes could be lower. A charged cell has a uniform background, and no correction, which would nearly cancel in a barrier. There is no zero-point, thermal, spin–orbit or added dispersion term.", "known_errors": "Against measured barriers of interstitials, r²SCAN missed 13 in covalent semiconductors, mostly silicon, by 0.11 eV on average (at worst 0.75 too low); 5 of H, Li and He in TiO₂, SnO₂ and In₂O₃ by 0.42 eV on average (at worst 1.15 too low); and 10 loosely measured ones, most in nitrides, by 0.43 eV on average (at worst 1.15 too low). HSE06 did about as well. None was of a halogen or in HfO₂, ZrO₂ or Al₂O₃, and a measured barrier can include trapping or be along a harder direction. The search can miss a lower form or path. A second one, with other random starts and twice the effort, moved 3 of 97 barriers by over 0.1 eV. VASP, on the same structures, came within 0.02 eV of 18 r²SCAN barriers of closed-shell defects in hosts with a gap, on average, and 0.11 at worst.", "migration_barrier_eV": {"r2SCAN": 1.36, "HSE06": 1.44}, "r2SCAN_barrier_is_for_travel": "along [0 0 1]", "directions": {"about": "These are r²SCAN's as relaxed, and those by extent count from form A. Directions and planes are in the conventional cell, and stand for their equivalents, which together may span more dimensions than one path does. All but the lowest had a lighter search, and so are upper bounds.", "r2SCAN_barriers_by_extent_of_travel_eV": {"along [0 0 1]": 1.36, "in all three dimensions": 1.7}}, "path": {"about": "Structures and energies here are r²SCAN's as relaxed, before the final single points, and energies count from form A. A letter stands for all of a form's copies by symmetry, and a hop may be taken either way. Up to five of the lowest forms are listed, with those on the path. Other atoms than those named may lie well off their sites.", "forms": {"A": {"r2SCAN_energy_eV": 0.0, "is": "V between the sites. Nearest to the guest are 6 O at 1.92 to 2.07 Å."}, "B": {"r2SCAN_energy_eV": 0.68, "is": "V on a site of Ge, with a displaced Ge atom 2.8 Å from it. Nearest to the guest are 6 O at 1.87 to 2.08 Å."}, "C": {"r2SCAN_energy_eV": 0.73, "is": "V on a site of Ge, with a displaced Ge atom 3.2 Å from it. Nearest to the guest are 6 O at 1.93 to 1.98 Å."}, "D": {"r2SCAN_energy_eV": 0.93, "is": "V on a site of Ge, with a displaced Ge atom 3.3 Å from it. Nearest to the guest are 6 O at 1.88 to 2.12 Å."}, "E": {"r2SCAN_energy_eV": 1.17, "is": "V on a site of Ge, with a displaced Ge atom 2.8 Å from it. Nearest to the guest are 6 O at 1.87 to 2.16 Å."}}, "hops": [{"hop": 1, "between": ["A", "A"], "largest_moves": "V by 1.4 Å", "r2SCAN_energies_along_it_eV": [0.0, 0.3, 1.36, 0.51, 0.0], "is_the_highest": true, "its_moments_or_occupations_change_on_the_way": true}], "a_sequence_of_hops_that_repeats": [1], "at_the_highest_saddle": "Nearest to the guest are 4 O at 1.87 to 2.01 Å."}, "other_spins_with_energies_over_this_lowest_form": [{"unpaired_electrons": 1, "lowest_form_eV": {"r2SCAN": 0.02, "HSE06": 0.26}, "top_of_its_path_eV": {"r2SCAN": 1.3, "HSE06": 1.5}}], "r2SCAN_as_relaxed_by_sites_in_the_supercell_eV": {"96": 1.37, "288": 1.36, "96, for the larger cell's form and saddle": 1.37}, "structures": {"about": "The cells are the host's r²SCAN ones. The atoms are those within 4.5 Å of the guest, in Å from it, as r²SCAN relaxed them. The saddle needn't lie beside the lowest form.", "space_group": "P4_2/mnm (136)", "conventional_cell_ang": [[4.41, 0.0, 0.0], [0.0, 4.41, 0.0], [0.0, 0.0, 2.87]], "supercell_ang": [[8.821, 8.821, 8.609], [8.821, -8.821, -8.609], [-8.821, 8.821, -8.609]], "lowest_form": ["V 0.00 0.00 0.00", "O -0.94 -1.67 0.00", "O 0.96 1.66 0.00", "O -1.31 0.84 1.36", "O -1.31 0.84 -1.36", "O 1.32 -0.83 1.36", "O 1.32 -0.83 -1.36", "Ge -2.51 0.06 0.00", "Ge 2.52 -0.06 0.00", "Ge 0.04 2.43 1.45", "Ge -0.02 -2.43 1.45", "Ge 0.04 2.43 -1.45", "Ge -0.02 -2.43 -1.45", "O -0.84 -1.39 2.82", "O -0.84 -1.39 -2.82", "O 0.86 1.39 2.82", "O 0.86 1.39 -2.82", "O -0.89 3.15 0.00", "O 0.91 -3.15 0.00", "O -3.08 -0.85 1.44", "O -3.08 -0.85 -1.44", "O 3.10 0.86 1.44", "O 3.10 0.86 -1.44", "Ge -2.17 -0.01 2.86", "Ge -2.17 -0.01 -2.86", "Ge 2.19 0.01 2.86", "Ge 2.19 0.01 -2.86", "O -3.61 1.44 0.00", "O 3.63 -1.43 0.00", "O -1.36 -3.68 1.45", "O -1.36 -3.68 -1.45", "O 1.38 3.68 1.45", "O 1.38 3.68 -1.45", "O -0.87 3.10 2.88", "O -0.87 3.10 -2.88", "O 0.89 -3.09 2.88", "O 0.89 -3.09 -2.88"], "highest_saddle": ["V 0.00 0.00 0.00", "O 0.62 1.65 -0.62", "O 1.16 -1.17 0.93", "O -1.11 -1.51 -0.57", "O -1.70 0.78 0.73", "Ge 2.31 -0.13 -0.70", "O 0.52 1.25 2.06", "O 1.05 -0.91 -2.04", "O -1.58 0.76 -1.98", "Ge -0.27 2.51 0.80", "Ge -0.28 -2.54 0.87", "Ge -2.71 -0.03 -0.65", "O -1.13 -1.47 2.20", "Ge 1.99 -0.13 2.26", "O 2.84 0.75 0.82", "Ge -0.30 2.28 -2.10", "Ge -0.27 -2.36 -2.07", "O 0.59 -3.21 -0.63", "Ge -2.51 -0.10 2.23", "O -1.21 3.11 -0.65", "O -3.38 -0.95 0.79", "O 2.84 0.80 -2.12", "O 0.57 1.31 -3.47", "O 3.38 -1.52 -0.64", "O 1.11 3.64 0.82", "O -1.12 -1.43 -3.47", "O 1.07 -0.93 3.66", "O -1.16 3.03 2.25", "Ge 1.89 -0.07 -3.51", "O 0.56 -3.25 2.30", "O -1.61 0.77 3.63", "O -3.35 -0.94 -2.07", "O -1.67 -3.70 0.81", "O -3.89 1.33 -0.64", "Ge -0.27 2.11 3.63", "Ge -2.45 -0.07 -3.49", "O 3.33 -1.45 2.24", "O 1.07 3.58 -2.08", "Ge -0.29 -2.28 3.68", "O 3.27 3.00 -0.63", "O -1.64 -3.65 -2.05"]}, "warnings_in_any_run_including_those_set_aside": {"cutoff_below_recommended": "The cutoff of 420 eV is below the recommended 500 eV.", "changed_orbitals": "An atom's p, d or f electrons moved to other orbitals or atoms between two SCF runs.", "changed_spin": "The magnetic moment of an atom or the cell changed by 0.5 Bohr magnetons between two SCF runs.", "neb_electronic_states": "The barrier may be based on energies from two different electronic states.", "neb_end_point": "The last end point is at least 0.661 eV higher than another geometry on the same side of the energy maximum, so the barrier from this end point is underestimated.", "changed_order": "The magnetic order differs from the initial order or from that of an earlier SCF run.", "lost_moment": "An atom or the cell lost its initial magnetic moment."}, "run_times": ["a first look at one charge, with several r²SCAN relaxations side by side, in our DFT code (97 atoms): 642 s on 16 vCPUs (AMD EPYC).", "a stretch of the search, which is many r²SCAN relaxations and elastic bands, in our DFT code, 9 runs (97 atoms): 1,105 to 7,450 s each on 16 vCPUs (AMD EPYC).", "r²SCAN single point, in our DFT code, 6 runs (97 atoms): 14 to 49 s each on 16 vCPUs (AMD EPYC, Intel Xeon).", "a stretch of the search, which is many r²SCAN relaxations and elastic bands, in our DFT code, 6 runs (289 atoms): 2,417 to 7,353 s each on 32 vCPUs (AMD EPYC).", "r²SCAN single point, at the higher cutoff and on the finer mesh, in our DFT code, 4 runs (289 atoms): 610 to 847 s each on 16 vCPUs (AMD EPYC).", "relaxations in r²SCAN and then in HSE06, in our DFT code, 2 runs (97 atoms): 243 to 282 s each on 16 vCPUs (AMD EPYC).", "elastic bands in r²SCAN and then in HSE06, with their ends' relaxations, in our DFT code, 2 runs (97 atoms): 1,651 to 2,382 s each on 16 vCPUs (AMD EPYC).", "HSE06 single point, in our DFT code, 2 runs (97 atoms): 140 to 167 s each on 16 vCPUs (AMD EPYC)."]}